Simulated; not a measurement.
{"formula": "La2NiPdAs2", "space_group": "P-6m2", "property": "orbital make-up of the electronic states", "method": {"name": "r²SCAN, with Löwdin's projections of the states", "program": "our DFT code", "known_error": "In our tests on 61 crystals, our DFT code and VASP agreed within 0.05 eV on a centre and 1 point on a share nine times in ten, but another choice of orbitals often changes a share by 10 to 60% of itself, and typically moves a centre by 0.1 eV, or by 0.3 for an early metal's d and 0.7 for a metal's p."}, "notes": ["Our DFT code projects the states on free atoms' orbitals, made orthogonal by Löwdin's method, and our own script averages over energy, so counts and shares are approximate.", "A shell's centre is the mean energy of the middle 80% of its filled states, over all its element's atoms, and its marks are the means around their 10% and 90% points. Its count includes its share of the bonds, so a formally empty shell has one too.", "Energies are from the Fermi level, and states are counted down to −12 eV, or −17 for La 5d, As 4s and As 4p. A shell may have gaps between its marks, so its centre is a mean and needn't be a level. Weight in a distant band can pull a mark far out, and the centre too.", "Densities of states are of both spins, and are converged to about 5%, except beside narrow peaks and in dips. Those at the Fermi level are averaged over about 0.1 eV, so beside a steep edge they take in its tail.", "The rest of the states lies in shells that aren't named, such as most elements' outer s, or in no orbital, as between the atoms. Most metals' empty p shells aren't projected on, so their neighbours' counts and shares take in part of that weight.", "The d shell of La is wide enough to take in part of the neighbours' states, so its weight in the filled states and at the Fermi level can be too high.", "The f shell of La is empty in the free atom, so its count is mixed in from other states, and its weight in the filled states and at the Fermi level depends much on the projection."], "values": {"filled_shells": {"La 5d": {"electrons_per_atom": 2.0, "centre_eV": -2.99, "lower_mark_eV": null, "upper_mark_eV": -0.9}, "La 4f": {"electrons_per_atom": 0.2, "centre_eV": -2.06, "lower_mark_eV": -4.9, "upper_mark_eV": -0.6}, "Ni 3d": {"electrons_per_atom": 8.9, "centre_eV": -1.74, "lower_mark_eV": -3.0, "upper_mark_eV": -1.0}, "Pd 4d": {"electrons_per_atom": 9.2, "centre_eV": -3.67, "lower_mark_eV": -5.1, "upper_mark_eV": -1.9}, "As 4s": {"electrons_per_atom": 1.5, "centre_eV": -11.4, "lower_mark_eV": -11.7, "upper_mark_eV": -9.0}, "As 4p": {"electrons_per_atom": 3.8, "centre_eV": -3.4, "lower_mark_eV": -5.3, "upper_mark_eV": -1.1}}, "states_at_the_fermi_level_per_eV_per_atom": 0.22, "mean_states_per_eV_per_atom_in_ranges_from_the_fermi_level": {"−1.5 to 0 eV": 0.7, "−0.3 to 0 eV": 0.13, "0 to 0.3 eV": 0.55, "0 to 1.5 eV": 0.49}, "shares_at_the_fermi_level_percent": {"La 5d": 56, "As 4p": 14, "Pd 4d": 7, "Ni 3d": 6, "La 4f": 5, "the rest": 11}, "states_at_the_fermi_level_per_eV_per_atom_of_its_element": {"La 5d": 0.37, "La 4f": 0.032, "Ni 3d": 0.082, "Pd 4d": 0.088, "As 4s": 0.002, "As 4p": 0.093}}, "structure": {"cell": {"a": 4.294, "c": 8.108}, "sites": [["La", "2g", 0, 0, 0.2466], ["Ni", "1c", "1/3", "2/3", 0], ["Pd", "1f", "2/3", "1/3", 0.5], ["As", "1d", "1/3", "2/3", 0.5], ["As", "1e", "2/3", "1/3", 0]], "relaxed_in": "r²SCAN", "starting_structure": "a calculated one from the Open Quantum Materials Database"}, "ground_state": {"method": "r²SCAN", "program": "our DFT code", "energy_above_hull_meV_per_atom": 48, "magnetic_order": "none"}, "notes_on_the_results": {"notes": ["Part of La 5d lies far down, among the s bands, which pull its lower mark down to −8.2 eV, so that isn't given as a value.", "Within 1.5 eV of the Fermi level the density of states, per eV and atom and averaged over about 0.1 eV, is highest (1.53) at −1.45 eV. It stays above half of that from −2.28 to −0.88 eV, which reaches beyond those 1.5 eV. Within 1.5 eV of the Fermi level it is lowest (0.11) at −0.25 eV."]}, "run_times": {"this_property": ["Our DFT code, r²SCAN single point with density of states (6 atoms, 500 k-points, 2,592-point k-mesh for the density of states): 41 s on 4 vCPUs (AMD EPYC)."]}}